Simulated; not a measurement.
{"formula": "Eu3Rh2B2N3", "space_group": "I4/mmm", "property": "Mössbauer parameters", "of": {"nucleus": "151Eu"}, "method": {"name": "r²SCAN", "program": "dft", "known_error": "In our tests its isomer shifts missed 26 measured ones by 1.3 mm/s on average, of a range of 14."}, "notes": ["The parameters are for atoms at rest. Velocities are for the γ ray of 21.54 keV. The coupling is eQVzz, for the ground level's tabulated quadrupole moment Q of +903 mb (Stone, IAEA, INDC(NDS)-0833, 2021). A site's number counts its element's sites in the structure's order.", "The isomer shift is against EuF₃, from the density at the nucleus by a straight line that is fitted to the measured shifts of 26 sites. It spreads the shifts of Eu(II) about half as widely again as they are measured. For Eu(III) it has held only in oxides and a fluoride. Beside Cl and Br, r²SCAN left that ion partly divalent, and its shift 4 mm/s too low. We haven't compared this nucleus's calculated couplings with measured ones.", "Spin–orbit coupling is left out, which can move the gradients at and beside Eu. In our tests it moved some heavy elements' by next to nothing, and Bi's in Bi₂Se₃ by over half.", "The gradients are those of the magnetic state, whose order, uneven filling of the orbitals or slight distortion can give a site a gradient or an asymmetry that the structure's symmetry forbids.", "In a metal, Eu that is really trivalent or of intermediate valence can come out too nearly divalent, with a shift that is several mm/s too low.", "The remaining notes are on the crystal's structure and ground state.", "r²SCAN puts Eu's filled 4f levels too high, which narrows the gap of a compound of divalent Eu or closes it, and its volume can be 5% too small. It also binds trivalent Eu too weakly, by about 0.6 eV for each Eu atom beyond its usual error, in our test against measurement.", "r²SCAN can give a metal moments that are too large, or that the real one lacks, and can choose the wrong order."], "caution": "The crystal's structure or ground state is in some doubt; see the notes after the results.", "values": {"sites": {"Eu1": {"isomer_shift_mm_per_s": -3.7, "quadrupole_coupling_mm_per_s": null}, "Eu2": {"isomer_shift_mm_per_s": -4.7, "quadrupole_coupling_mm_per_s": null}}, "mean_isomer_shift_mm_per_s": -4.3}, "structure": {"cell": {"a": 3.72, "c": 20.344}, "sites": [["Eu", "2a", 0, 0, 0], ["Eu", "4e", 0, 0, 0.379], ["Rh", "4d", 0, 0.5, 0.25], ["B", "4e", 0, 0, 0.1913], ["N", "2b", 0, 0, 0.5], ["N", "4e", 0, 0, 0.1215]], "relaxed_in": "r²SCAN", "starting_structure": "a calculated one, made by putting other elements into a structure from the Materials Project or the Crystallography Open Database and relaxing it with the learned potential PET-OMat"}, "ground_state": {"method": "r²SCAN", "program": "dft", "energy_above_hull_meV_per_atom": 12, "magnetic_order": "ferromagnetic"}, "notes_on_the_results": {"notes": ["At Eu1 the calculation gives a quadrupole coupling eQVzz of −8.53 mm/s, from Vzz = −6.79 along c (towards a neighbouring N) and η = 0, with Vzz in 10²¹ V/m².", "At Eu2 the calculation gives a quadrupole coupling eQVzz of −5.16 mm/s, from Vzz = −4.11 along c (towards a neighbouring N) and η = 0, with Vzz in 10²¹ V/m².", "No quadrupole coupling is given as a value, since the f shell isn't half full, and this calculation can't be relied on for which of its orbitals are filled.", "No hyperfine field is given, since in our tests at Eu and Gd its contact part was 3 to 8 times the whole measured field.", "The remaining notes are on the crystal's structure and ground state.", "Its Eu has a moment of about 6 μB, which marks it as trivalent, or nearly so. The real trivalent ion has no moment in its ground state, since its orbital moment, which is left out here, cancels its spin. r²SCAN also puts its one empty majority-spin 4f level at or just above the Fermi level, which closes any real gap or makes it far too narrow."]}, "run_times": {"this_property": ["r²SCAN single point with electric field gradients, 2 runs (10 atoms, spin-polarised): 3.8 min (1,600 k-points) and 6.7 min (3,125 k-points) on 16 vCPUs (Intel Xeon)."]}}